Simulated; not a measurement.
{"formula": "Fe2Al", "space_group": "Cmcm", "property": "Bader charges", "method": {"name": "r²SCAN, with Bader's analysis of the density", "program": "our DFT code", "known_error": "In our tests on over 100 crystals, our DFT code's and VASP's mean charges of an element differed by 0.01 e in the median, and by about 0.3 e at most, in perchlorates, where our DFT code's match a calculation with all the electrons."}, "notes": ["Sites are numbered by element in the order of the structure's list, and are given only where an element's atoms differ by 0.05 e or more.", "A Bader charge is not an oxidation state: in a salt it's usually smaller, and in an alloy it also counts how the atoms share the space.", "Our own script averages the atoms' charges, and gives any maximum of the density on a bond between two like atoms of a non-metal or metalloid to those atoms.", "Electrons between the atoms, as in an electride, count as an atom's unless the density has a maximum there.", "The remaining notes are on the crystal's structure and ground state.", "r²SCAN puts the magnetic metals Cr, Fe and Co too low in energy beside many of their compounds, so one that has been made can seem unstable, most of all where that element is among its competing phases.", "r²SCAN can give a metal moments that are too large, or that the real one lacks, and can choose the wrong order."], "structure": {"cell": {"a": 3.169, "b": 11.733, "c": 4.011}, "sites": [["Fe", "4c", 0, 0.0779, 0.25], ["Fe", "4c", 0, 0.7402, 0.25], ["Al", "4c", 0, 0.4084, 0.25]], "relaxed_in": "r²SCAN", "starting_structure": "a calculated one from the Alexandria database"}, "values": {"mean_charges_e": {"Fe": -0.67, "Al": 1.34}, "charges_of_unlike_sites_e": {"Fe1": -0.94, "Fe2": -0.4}, "mean_basin_volumes_Å3": {"Fe": 14.7, "Al": 7.9}}, "ground_state": {"method": "r²SCAN", "program": "our DFT code", "energy_above_hull_meV_per_atom": 44, "magnetic_order": "ferromagnetic"}, "notes_on_the_results": {"notes": ["The remaining notes are on the crystal's structure and ground state.", "The crystal lies 44 meV per atom above another structure of this formula, one from Alexandria in space group P-3m1."]}, "run_times": {"this_property": ["Our DFT code, r²SCAN single point with Bader charges (6 atoms, 1,296 k-points, spin-polarised): 30 s on 16 vCPUs (AMD EPYC)."]}}